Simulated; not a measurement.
{"material": "ScCu on GaN(000-1)", "family": "contacts to nitride semiconductors", "design": {"semiconductor": "GaN", "face": "(000-1)", "contact": "ScCu"}, "name": "ScCu on GaN(000-1)", "semiconductor": "GaN", "semiconductor_face": "(000-1)", "contact": "ScCu", "contact_structure": "relaxed from COD 1523972", "contact_space_group": "Pm-3m", "spin": "none, so any magnetic order is left out", "terminating_element": null, "segregated_element": null, "method": "Periodic cells of alternating semiconductor and contact, each with two interfaces and its own orientation of the contact, which takes the strain. The learned potential PET-MAD chose each cell's endings and arrangement. Our DFT code then relaxed all but the semiconductor's middle in r²SCAN (with that build's own PAW datasets, at 510 eV). That build's own runs of the bulk crystals set its energies and levels against tables of the crystals' lattices, energies of formation and HSE06 band edges. Those tables and the comparison with measurements were made beforehand, with older builds of our DFT code. The potential searched the cell twice, on slabs with 6 and with 12 Å of the contact, and the first structure was kept unless the second was over 0.02 J/m² lower by that potential. A barrier joins r²SCAN's Fermi level to the bulk's HSE06 band edges through the electrostatic potential in that middle, with spin–orbit coupling in the valence edge. It is the named face's, and the interface energy is the mean of that face's and the opposite one's. The interface energy is against the bulk semiconductor and the strained contact, whose strain energy is the learned potential's, at the chemical potentials given, which are in the middle of any range that is left free, and against the pure element for any added atoms. That with no reservoir has each cell at the potentials that favour it least, of those that the two crystals allow. A relaxation has settled once its forces are under 0.12 eV/Å and the next step promises under 0.03 eV, or once they are under 0.35 eV/Å and two steps have gained under 0.03 eV.", "check_against_measurements": {"summary": "This method failed its comparison with measurements on such contacts. Against published electron barriers of 13 contacts on GaN and AlN, it was 1.16 eV off (root mean square), though studies of n-type and p-type layers differ by more than that among themselves. Within one study, the difference between two contacts was 1.00 eV off, which is worse than the 0.42 eV of predicting none. AlGaN₂, BN, most compounds and interface energies are unchecked. That comparison came before the search was made to favour stoichiometric faces, and a rerun of most of its cases was still worse than predicting none. The calculated gaps of GaN and AlN are 3.15 and 5.61 eV, against a measured 3.43 (Liu et al., MRS Proceedings) and 6.02 (Physical Review B 82, 075208, 2010). So these values are this method's, and aren't known to be a real contact's.", "properties": {}}, "notes": ["on this polar face the barrier is rough, as the potential's slope in the semiconductor's middle is followed in a straight line to the face", "every interface is clean and at 0 K; the search lets the outer 3 to 4 Å of each crystal mix, which for a reactive metal can take up most or all of the contact, as that may be only 11 Å thick", "the search is short and can miss the lowest arrangement, and the barriers have no image lowering or band bending", "the k-mesh is shifted to leave out the zone's centre, so states at a band's very edge aren't sampled; a negative barrier means that the Fermi level lies in the band, and its size is rough", "VASP supplied the band edges' small steps from the k-mesh to the true extrema, and the spin–orbit shift", "in choosing the cells, any more or less N than a stoichiometric face has was priced at whichever end of the semiconductor's range of chemical potentials favours it least", "the search could add or remove outer atoms, so the element that meets the contact needn't be the one that usually ends this face"], "caution": "Some of these results are doubtful; see the notes after them.", "electron_barrier_eV": 0.35, "hole_barrier_eV": 2.8, "hse06_band_gap_eV": 3.15, "interface_energy_J_per_m2": -1.08, "interface_energy_with_no_reservoir_J_per_m2": -0.67, "values_are": "means over the cells", "cells_without_a_result": 0, "barrier_standard_error_eV": 0.27, "barrier_standard_error_is": "from the 0.27 eV by which such a contact's cells usually scatter", "chemical_potentials_against_the_elements_eV": {"Ga": -0.65, "N": -0.65, "Sc": -0.29, "Cu": -0.29}, "cells": [{"contact_face": "(111)", "contact_strains_percent": [6.4, 6.4], "area_angstrom2": 61.6, "formula": "Cu21Ga61N65Sc23", "electron_barrier_eV": 0.35, "hole_barrier_eV": 2.8, "interface_energy_J_per_m2": -1.08, "rough_electron_barrier_at_the_opposite_face_eV": 0.95, "k_mesh": [4, 4, 1], "largest_force_eV_per_angstrom": 0.114, "relaxation_settled": true, "thickest_mixed_layer_angstrom": 3.6, "contact_atoms": 44, "contact_atoms_over_3.6_angstrom_from_the_semiconductors": 10, "structure_from_the_learned_potential": {"lattice_angstrom": [[6.377, 5.523, 0.0], [-7.971, 2.761, 0.0], [1.716, 0.863, 36.052]], "species": ["Cu", "Cu", "Cu", "Ga", "Cu", "Sc", "Cu", "N", "Cu", "N", "Sc", "Sc", "N", "Ga", "N", "Sc", "Sc", "Ga", "Sc", "N", "N", "N", "N", "Ga", "Ga", "Ga", "Ga", "Ga", "N", "N", "N", "N", "N", "Ga", "N", "N", "Ga", "Ga", "Ga", "Ga", "Ga", "Ga", "Ga", "Ga", "Ga", "N", "N", "N", "N", "N", "N", "N", "Ga", "Ga", "Ga", "Ga", "Ga", "Ga", "Ga", "N", "N", "N", "N", "N", "N", "N", "Ga", "Ga", "Ga", "Ga", "Ga", "Ga", "Ga", "N", "N", "N", "N", "N", "N", "N", "Ga", "Ga", "Ga", "Ga", "Ga", "Ga", "Ga", "N", "N", "N", "N", "N", "N", "N", "Ga", "Ga", "Ga", "Ga", "Ga", "Ga", "Ga", "N", "N", "N", "N", "N", "N", "N", "Ga", "Ga", "Ga", "Ga", "Ga", "Ga", "Ga", "N", "N", "N", "N", "N", "N", "N", "Ga", "Ga", "Ga", "Ga", "Ga", "Ga", "Ga", "N", "N", "N", "N", "N", "N", "N", "Sc", "Sc", "Sc", "Sc", "Cu", "N", "Sc", "Cu", "Cu", "Ga", "Cu", "Cu", "Cu", "Sc", "Sc", "Sc", "Cu", "Cu", "Cu", "Sc", "Sc", "Sc", "Cu", "Cu", "Cu", "Sc", "Sc", "Sc", "Cu", "Cu", "Cu", "Sc", "Sc", "Sc"], "cartesian_positions_angstrom": [[-5.433, 3.731, -14.054], [4.52, 5.194, -14.604], [-0.811, 3.859, -13.705], [0.421, 1.965, -14.654], [-1.284, 8.092, -13.398], [1.082, 6.627, -13.56], [-3.247, 3.074, -13.159], [-0.925, 5.901, -13.174], [-1.399, 1.476, -12.973], [2.931, 3.71, -12.261], [-3.064, 5.656, -12.734], [1.169, 2.7, -11.533], [1.404, 6.665, -11.502], [5.978, 5.652, -10.942], [-3.522, 4.137, -11.185], [-0.37, 5.697, -11.088], [-1.888, 2.921, -10.646], [-5.006, 2.909, -10.738], [3.149, 5.614, -11.381], [-0.072, 3.816, -10.223], [-1.939, 0.956, -10.017], [-2.061, 6.556, -10.195], [-6.723, 3.769, -10.391], [-3.922, 5.78, -10.193], [-0.057, 3.734, -8.232], [-6.536, 3.728, -8.424], [-1.707, 0.925, -8.115], [-1.73, 6.451, -8.183], [-1.677, 2.802, -7.54], [-0.067, 5.587, -7.556], [-4.816, 2.742, -8.815], [3.088, 5.527, -7.443], [-3.278, 5.489, -7.427], [1.542, 6.627, -7.808], [-0.049, 0.012, -7.556], [1.488, 2.726, -7.541], [-3.499, 3.547, -7.616], [3.07, 3.682, -8.09], [-4.742, 2.75, -5.551], [-3.192, 5.545, -5.457], [-1.58, 2.763, -5.513], [-0.028, 5.52, -5.514], [0.02, 0.014, -5.565], [1.575, 2.726, -5.551], [3.174, 5.51, -5.468], [-6.365, 3.667, -4.893], [3.159, 3.666, -4.886], [-3.146, 3.702, -4.835], [-1.595, 6.469, -4.893], [-1.589, 0.916, -4.904], [0.008, 3.679, -4.905], [1.573, 6.421, -4.864], [-6.377, 3.682, -2.917], [3.188, 3.682, -2.917], [-3.188, 3.682, -2.917], [-1.594, 6.443, -2.917], [-1.594, 0.92, -2.917], [-0.0, 3.682, -2.917], [1.594, 6.443, -2.917], [-4.783, 2.761, -2.277], [-3.188, 5.522, -2.277], [-1.594, 2.761, -2.277], [-0.0, 5.522, -2.277], [0.0, 0.0, -2.277], [1.594, 2.761, -2.277], [3.188, 5.522, -2.277], [-4.783, 2.761, -0.32], [-3.188, 5.522, -0.32], [-1.594, 2.761, -0.32], [-0.0, 5.522, -0.32], [0.0, 0.0, -0.32], [1.594, 2.761, -0.32], [3.188, 5.522, -0.32], [-6.377, 3.682, 0.32], [3.188, 3.682, 0.32], [-3.188, 3.682, 0.32], [-1.594, 6.443, 0.32], [-1.594, 0.92, 0.32], [-0.0, 3.682, 0.32], [1.594, 6.443, 0.32], [-6.377, 3.682, 2.277], [3.188, 3.682, 2.277], [-3.188, 3.682, 2.277], [-1.594, 6.443, 2.277], [-1.594, 0.92, 2.277], [-0.0, 3.682, 2.277], [1.594, 6.443, 2.277], [-4.783, 2.761, 2.917], [-3.188, 5.522, 2.917], [-1.594, 2.761, 2.917], [-0.0, 5.522, 2.917], [0.0, 0.0, 2.917], [1.594, 2.761, 2.917], [3.188, 5.522, 2.917], [-4.777, 2.77, 4.859], [-3.194, 5.526, 4.859], [-1.596, 2.768, 4.858], [0.001, 5.525, 4.858], [0.004, 0.005, 4.858], [1.598, 2.757, 4.859], [3.189, 5.522, 4.858], [-6.373, 3.68, 5.529], [3.182, 3.682, 5.528], [-3.186, 3.69, 5.528], [-1.599, 6.444, 5.505], [-1.595, 0.924, 5.508], [0.005, 3.679, 5.507], [1.595, 6.45, 5.504], [-1.618, 6.448, 7.43], [-1.595, 0.93, 7.433], [1.602, 6.465, 7.427], [0.014, 3.665, 7.432], [-3.177, 3.708, 7.468], [3.171, 3.682, 7.467], [-6.367, 3.664, 7.468], [-0.001, 5.524, 8.048], [6.362, 5.516, 8.1], [-1.578, 2.769, 8.106], [3.18, 5.539, 8.094], [-4.752, 2.76, 8.135], [-3.199, 5.555, 8.14], [1.581, 2.739, 8.145], [-0.016, 5.516, 9.927], [6.314, 5.518, 10.019], [-1.566, 2.756, 10.026], [3.199, 5.573, 10.005], [-4.658, 2.803, 10.074], [-3.259, 5.616, 10.087], [1.571, 2.614, 10.081], [-6.363, 3.54, 10.719], [-3.104, 3.78, 10.726], [-1.611, 0.941, 10.729], [-1.538, 6.426, 10.808], [1.551, 6.413, 10.827], [0.008, 3.734, 10.834], [3.086, 3.731, 10.741], [1.666, 4.527, 12.085], [-0.027, 7.448, 12.104], [-1.725, 4.516, 12.26], [-1.79, 1.064, 12.872], [3.952, 3.696, 13.64], [-2.143, 2.945, 13.542], [-3.974, 3.475, 14.316], [0.16, 5.312, 14.165], [-1.906, 7.454, 14.092], [1.059, 1.181, 14.222], [1.742, 3.403, 14.597], [2.513, 5.786, 14.598], [-2.09, 5.43, 15.219], [-0.946, 3.046, 15.254], [0.184, 7.252, 15.744], [3.887, 3.951, 16.287], [5.728, 6.02, 16.188], [1.119, 4.76, 16.546], [-3.486, 4.008, 16.878], [-1.299, 5.245, 17.896], [1.642, 1.88, 17.169], [3.103, 6.829, 17.19], [-1.005, 2.493, 17.99], [0.69, 7.573, 18.276], [3.998, 3.338, 19.007], [5.774, 5.406, 18.835], [1.678, 4.594, 19.141], [-3.78, 3.584, 19.527], [-1.92, 5.581, 20.647], [1.476, 1.302, 19.723], [3.537, 6.6, 19.907], [-0.754, 3.022, 20.602], [0.319, 6.951, 20.768], [4.157, 4.61, 21.707]]}, "structure_relaxed_in_r2scan": {"lattice_angstrom": [[6.377, 5.523, 0.0], [-7.971, 2.761, 0.0], [1.204, 0.864, 35.773]], "species": ["Cu", "Cu", "Cu", "Ga", "Cu", "Sc", "Cu", "N", "Cu", "N", "Sc", "Sc", "N", "Ga", "N", "Sc", "Sc", "Ga", "Sc", "N", "N", "N", "N", "Ga", "Ga", "Ga", "Ga", "Ga", "N", "N", "N", "N", "N", "Ga", "N", "N", "Ga", "Ga", "Ga", "Ga", "Ga", "Ga", "Ga", "Ga", "Ga", "N", "N", "N", "N", "N", "N", "N", "Ga", "Ga", "Ga", "Ga", "Ga", "Ga", "Ga", "N", "N", "N", "N", "N", "N", "N", "Ga", "Ga", "Ga", "Ga", "Ga", "Ga", "Ga", "N", "N", "N", "N", "N", "N", "N", "Ga", "Ga", "Ga", "Ga", "Ga", "Ga", "Ga", "N", "N", "N", "N", "N", "N", "N", "Ga", "Ga", "Ga", "Ga", "Ga", "Ga", "Ga", "N", "N", "N", "N", "N", "N", "N", "Ga", "Ga", "Ga", "Ga", "Ga", "Ga", "Ga", "N", "N", "N", "N", "N", "N", "N", "Ga", "Ga", "Ga", "Ga", "Ga", "Ga", "Ga", "N", "N", "N", "N", "N", "N", "N", "Sc", "Sc", "Sc", "Sc", "Cu", "N", "Sc", "Cu", "Cu", "Ga", "Cu", "Cu", "Cu", "Sc", "Sc", "Sc", "Cu", "Cu", "Cu", "Sc", "Sc", "Sc", "Cu", "Cu", "Cu", "Sc", "Sc", "Sc", "Cu", "Cu", "Cu", "Sc", "Sc", "Sc"], "cartesian_positions_angstrom": [[-4.933, 4.012, -13.2], [5.057, 5.085, -14.461], [-0.311, 4.002, -13.387], [0.826, 2.062, -14.28], [-0.758, 8.207, -13.144], [1.619, 6.785, -13.319], [-2.719, 3.274, -13.07], [-0.376, 6.148, -13.013], [-1.206, 1.308, -12.85], [3.386, 3.34, -11.925], [-2.494, 5.971, -12.543], [1.389, 2.533, -11.308], [1.632, 6.514, -10.176], [6.274, 5.584, -10.797], [-3.403, 3.819, -9.896], [-0.035, 5.559, -10.892], [-1.746, 2.845, -10.642], [-4.819, 2.867, -10.863], [3.223, 5.383, -10.907], [0.085, 3.661, -10.109], [-1.653, 0.884, -9.98], [-1.895, 6.413, -10.23], [-6.448, 3.628, -10.05], [-3.771, 5.66, -10.132], [0.02, 3.67, -8.168], [-6.406, 3.683, -8.137], [-1.621, 0.903, -8.075], [-1.646, 6.442, -8.163], [-1.598, 2.767, -7.478], [-0.021, 5.537, -7.554], [-4.836, 2.748, -7.431], [3.136, 5.536, -7.451], [-3.187, 5.533, -7.388], [1.585, 6.481, -8.19], [-0.021, -0.02, -7.472], [1.577, 2.756, -7.449], [-3.245, 3.682, -7.993], [3.158, 3.696, -8.087], [-4.812, 2.751, -5.497], [-3.19, 5.531, -5.47], [-1.596, 2.764, -5.517], [-0.013, 5.527, -5.562], [-0.011, -0.008, -5.52], [1.582, 2.761, -5.509], [3.162, 5.527, -5.505], [-6.397, 3.684, -4.862], [3.175, 3.686, -4.858], [-3.202, 3.672, -4.866], [-1.588, 6.444, -4.862], [-1.605, 0.92, -4.875], [-0.01, 3.695, -4.878], [1.569, 6.436, -4.865], [-6.377, 3.682, -2.917], [3.188, 3.682, -2.917], [-3.188, 3.682, -2.917], [-1.594, 6.443, -2.917], [-1.594, 0.92, -2.917], [0.0, 3.682, -2.917], [1.594, 6.443, -2.917], [-4.783, 2.761, -2.277], [-3.188, 5.522, -2.277], [-1.594, 2.761, -2.277], [0.0, 5.522, -2.277], [0.0, 0.0, -2.277], [1.594, 2.761, -2.277], [3.188, 5.522, -2.277], [-4.783, 2.761, -0.32], [-3.188, 5.522, -0.32], [-1.594, 2.761, -0.32], [0.0, 5.522, -0.32], [0.0, 0.0, -0.32], [1.594, 2.761, -0.32], [3.188, 5.522, -0.32], [-6.377, 3.682, 0.32], [3.188, 3.682, 0.32], [-3.188, 3.682, 0.32], [-1.594, 6.443, 0.32], [-1.594, 0.92, 0.32], [0.0, 3.682, 0.32], [1.594, 6.443, 0.32], [-6.377, 3.682, 2.277], [3.188, 3.682, 2.277], [-3.188, 3.682, 2.277], [-1.594, 6.443, 2.277], [-1.594, 0.92, 2.277], [0.0, 3.682, 2.277], [1.594, 6.443, 2.277], [-4.783, 2.761, 2.917], [-3.188, 5.522, 2.917], [-1.594, 2.761, 2.917], [0.0, 5.522, 2.917], [0.0, 0.0, 2.917], [1.594, 2.761, 2.917], [3.188, 5.522, 2.917], [-4.776, 2.763, 4.871], [-3.193, 5.52, 4.87], [-1.595, 2.76, 4.868], [0.002, 5.517, 4.868], [0.005, -0.003, 4.868], [1.598, 2.75, 4.87], [3.19, 5.514, 4.867], [-6.372, 3.671, 5.522], [3.184, 3.677, 5.52], [-3.183, 3.683, 5.521], [-1.596, 6.439, 5.499], [-1.593, 0.916, 5.501], [0.006, 3.672, 5.499], [1.598, 6.442, 5.496], [-1.612, 6.438, 7.446], [-1.592, 0.916, 7.449], [1.608, 6.45, 7.441], [0.015, 3.652, 7.446], [-3.172, 3.693, 7.484], [3.174, 3.671, 7.481], [-6.366, 3.652, 7.485], [0.005, 5.511, 8.029], [6.365, 5.506, 8.096], [-1.575, 2.752, 8.097], [3.186, 5.526, 8.09], [-4.751, 2.747, 8.114], [-3.195, 5.54, 8.118], [1.587, 2.728, 8.126], [-0.012, 5.495, 9.937], [6.321, 5.5, 10.051], [-1.561, 2.739, 10.054], [3.201, 5.551, 10.034], [-4.664, 2.783, 10.082], [-3.251, 5.59, 10.095], [1.578, 2.608, 10.096], [-6.358, 3.527, 10.7], [-3.102, 3.753, 10.695], [-1.61, 0.922, 10.742], [-1.539, 6.404, 10.759], [1.551, 6.4, 10.785], [0.019, 3.71, 10.781], [3.096, 3.71, 10.718], [1.645, 4.506, 12.135], [-0.001, 7.403, 12.154], [-1.764, 4.514, 12.321], [-1.795, 1.022, 12.934], [3.993, 3.589, 13.485], [-2.157, 2.934, 13.562], [-3.968, 3.401, 14.413], [0.138, 5.311, 14.096], [-1.898, 7.338, 14.109], [1.067, 1.081, 14.207], [1.809, 3.312, 14.517], [2.462, 5.816, 14.625], [-2.087, 5.323, 15.275], [-0.826, 3.022, 15.203], [0.209, 7.16, 15.811], [3.931, 4.055, 16.052], [5.791, 6.048, 16.149], [1.07, 4.62, 16.463], [-3.535, 4.058, 17.014], [-1.324, 5.258, 17.888], [1.787, 1.864, 17.084], [3.257, 6.939, 17.199], [-0.592, 2.588, 17.923], [0.95, 7.788, 18.274], [4.052, 3.409, 18.657], [5.721, 5.477, 18.802], [1.7, 4.571, 19.035], [-3.976, 3.957, 19.874], [-2.11, 5.875, 20.628], [1.32, 1.574, 19.642], [3.258, 6.86, 19.878], [-0.849, 3.1, 20.513], [0.374, 6.997, 20.662], [3.982, 4.805, 21.847]]}}], "notes_on_the_results": {"notes": ["in cell 1 one or more of the contact's atoms have at least four N neighbours, as in their nitride, which the mixed layer's thickness can miss; the barrier is that of this reacted interface", "in the cell part of the thin contact has sheared or left its crystal's sites, and the interface energy includes what that gained", "in its cell the two crystals have mixed, so the interface isn't abrupt: the barrier there is that of the mixed layer found, and not of the contact's own crystal and face, and the interface energy includes the heat of that reaction, as far as this thin cell and short search let it go", "the search could add or remove atoms at the chemical potentials given, as if from a reservoir, and the interface energy includes what that gained; had the two crystals been their only source, with pure elements left over, the same cells would give −0.67 J/m², or less if those elements reacted in turn"]}, "run_times": ["structure search with the learned potential PET-MAD (165 atoms): 919 s on 16 vCPUs (AMD EPYC).", "structure search with the learned potential PET-MAD (170 atoms): 1,286 s on 16 vCPUs (AMD EPYC).", "r²SCAN relaxation of a contact's cell in our DFT code (170 atoms): 662 s on 16 vCPUs (AMD EPYC).", "r²SCAN single point of a contact's cell in our DFT code (170 atoms): 161 s on 32 vCPUs (Intel Xeon).", "r²SCAN single point of the bulk semiconductor in our DFT code (4 atoms): 3 s on 16 vCPUs (AMD EPYC).", "r²SCAN single points of the bulk references in our DFT code, 4 runs (1 to 4 atoms): 4 to 6 s each on 8 vCPUs (AMD EPYC, Intel Xeon).", "r²SCAN single points of the bulk references in our DFT code, 2 runs (2 to 4 atoms): 5 to 7 s each on 16 vCPUs (AMD EPYC)."]}